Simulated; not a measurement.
{"formula": "YZnInTe3", "space_group": "Cmcm", "property": "Bader charges", "method": {"name": "r²SCAN+rVV10, with Bader's analysis of the density", "program": "our DFT code", "known_error": "In our tests on over 100 crystals, our DFT code's and VASP's mean charges of an element differed by 0.01 e in the median, and by about 0.3 e at most, in perchlorates, where our DFT code's match a calculation with all the electrons."}, "notes": ["A Bader charge is not an oxidation state: in a salt it's usually smaller, and in an alloy it also counts how the atoms share the space.", "Our own script averages the atoms' charges, and gives any maximum of the density on a bond between two like atoms of a non-metal or metalloid to those atoms.", "The values leave out spin–orbit coupling.", "The remaining notes are on the crystal's structure and ground state.", "Without spin–orbit coupling, a narrow gap in r²SCAN+rVV10 of a compound of Sb, Te, Hg or Tl can be too wide as well as too narrow."], "values": {"mean_charges_e": {"Y": 1.84, "Zn": 0.48, "In": 0.6, "Te": -0.97}, "mean_basin_volumes_Å3": {"Y": 16.2, "Zn": 16.0, "In": 29.1, "Te": 41.2}}, "structure": {"cell": {"a": 4.311, "b": 14.998, "c": 11.442}, "sites": [["Y", "4a", 0, 0, 0], ["Zn", "4c", 0, 0.4653, 0.25], ["In", "4c", 0, 0.7565, 0.25], ["Te", "4c", 0, 0.0761, 0.25], ["Te", "8f", 0, 0.3619, 0.0628]], "relaxed_in": "r²SCAN+rVV10", "starting_structure": "a calculated one from the Open Quantum Materials Database"}, "ground_state": {"method": "r²SCAN+rVV10", "program": "our DFT code", "energy_above_hull_meV_per_atom": 37, "magnetic_order": "none"}, "run_times": {"this_property": ["Our DFT code, r²SCAN+rVV10 single point with Bader charges (12 atoms, 120 k-points): 41 s on 4 vCPUs (AMD EPYC)."]}}